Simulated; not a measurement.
{"formula": "LaPO4", "space_group": "P6_222", "property": "surface energy and band edges", "of": {"face": "(1 1 -2 0)", "termination": "half a plane of O, with half a plane of O at 0.87 Å, half a plane of La2P2 at 1.17 Å, half a plane of O at 1.48 Å, 2 O at 2.11 Å, half a plane of O at 2.35 Å and LaP at 2.98 Å beneath it as cut"}, "method": {"name": "r²SCAN on a slab, with HSE06 for the band edges that are marked so", "program": "dft", "known_error": "In our tests on ten faces, ionisation energies were on average 0.4 eV off in HSE06 and 0.8 in r²SCAN, and up to 1.1 and 1.7 too low (MgO), and seven faces' affinities 0.3 and 0.4 eV off on average, and up to 0.9 and 1.2; the surface energy is untested."}, "notes": ["The band edges are the crystal's own, and leave out the face's states in the gap.", "The cut isn't flat, but goes round some atoms.", "The cut breaks 9.9 La–O (2.47 Å) bonds per nm², for the two new faces together.", "The slab is bare and stoichiometric. A learned potential (PET-OMat) chose its cut and starting positions, from which r²SCAN relaxed it, with its middle held. A reconstruction may have been missed.", "The remaining notes are on the crystal's structure and ground state.", "A real form can lie above another if it is made at high pressure or temperature. DFT can also misrank two forms, as r²SCAN puts rutile above anatase, and hcp Co above bcc.", "The gap in r²SCAN is typically 20 to 30% too narrow, by our tests."], "values": {"surface_energy_J_per_m2": 0.66, "ionisation_energy_eV": 7.57, "electron_affinity_eV": 2.01, "ionisation_energy_hse06_eV": 8.4, "electron_affinity_hse06_eV": 1.36, "gap_at_face_eV": 4.86, "filled_surface_states_above_valence_top_eV": 0.42, "empty_surface_states_below_conduction_bottom_eV": 0.28, "tensile_surface_stress_averaged_over_directions_N_per_m": 1.2, "outer_atoms_move_out_from_slab_middle_A": {"O": -0.11}}, "structure": {"cell": {"a": 7.239, "c": 6.464}, "sites": [["La", "3c", 0.5, 0, 0], ["P", "3d", 0.5, 0, 0.5], ["O", "12k", 0.136, 0.4477, 0.3121]], "relaxed_in": "r²SCAN", "starting_structure": "a calculated one from the Materials Project", "slab": {"atoms": 90, "thickness_A": 18.1, "surface_cell": {"a": 6.46, "b": 12.54, "gamma": 90.0}}}, "ground_state": {"method": "r²SCAN", "program": "dft", "energy_above_hull_meV_per_atom": 36, "magnetic_order": "none"}, "notes_on_the_results": {"notes": ["The remaining notes are on the crystal's structure and ground state.", "The crystal lies 36 meV per atom above another structure of this formula, a measured one (COD 9001647) in space group P2_1/c."]}, "run_times": {"this_property": ["The learned potential PET-OMat, first guess at the structure, which DFT may not use (18 atoms): 8 s on 4 vCPUs (AMD EPYC).", "The learned potential PET-OMat, screening and relaxations of candidate slabs, 3 runs (at most 128 atoms): from 3.0 min (1 face) to 8.3 min (13 faces) on 16 vCPUs, summing to 14 min.", "r²SCAN single point, 13 runs (cell with vacuum): from 10 s (36 atoms, 12 k-points) to 5.3 min (144 atoms, 8 k-points) on 16 vCPUs, summing to 23 min.", "r²SCAN single point, 5 runs: from 23 s (18 atoms, 48 k-points) to 40 s (18 atoms, 88 k-points) on 4 vCPUs (Intel Xeon), summing to 2.8 min.", "r²SCAN relaxation in a fixed cell, 8 runs (cell with vacuum): from 29 s (36 atoms, 9 k-points, 6 steps) to 2.5 min (144 atoms, 3 k-points, 6 steps) on 16 vCPUs (Intel Xeon), summing to 11 min.", "r²SCAN single point with band energies, 4 runs (cell with vacuum): from 67 s (54 atoms, 12 k-points, bands at 20 k-points) to 7.0 min (144 atoms, 8 k-points, bands at 11 k-points) on 16 vCPUs, summing to 15 min.", "r²SCAN single point with band energies, 2 runs (18 atoms, bands at 1 k-point): 9 s (3×3×3 k-mesh) and 12 s (36 k-points) on 4 vCPUs (Intel Xeon).", "HSE06 single point with band energies (18 atoms, 3×3×3 k-mesh, bands at 4 k-points): 17 s on 16 vCPUs (AMD EPYC).", "HSE06 single point, 4 runs (cell with vacuum): from 31 s (36 atoms, 4 k-points) to 2.0 min (90 atoms, 2 k-points) on 16 vCPUs (Intel Xeon), summing to 5.3 min.", "Together these used 19 vCPU-hours.", "These runs were for 4 cuts of its faces together."]}}